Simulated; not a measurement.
{"formula": "RbAuBr3", "space_group": "C2/m", "property": "relaxed structure and formation energy", "method": {"name": "r²SCAN+rVV10", "program": "dft", "known_error": "On compounds with a large volume per atom in our tests, it missed measured formation enthalpies by 0.06 eV per atom and volumes by 1.7% on average. Its competing phases and elements may have used any of our builds. Put on one zero, their energies agreed within 0.13 meV per atom in nine of ten, but about one magnetic run in fifty ended in another state."}, "notes": ["The values with spin–orbit coupling rest on a further run, with no atom moved. All the others leave it out.", "The hull is built from a list of measured and predicted phases of these elements, in the same method. Most of those were relaxed by a learned potential and then loosely by DFT, which in a few left the potential's cell as it was.", "In our tests the cohesive energies of 22 transition metals missed by 0.4 eV per atom on average, and a compound carries its elements' errors in proportion.", "A label such as Au1 counts that element's sites, in the structure's order.", "The formation energy is relative to bcc Rb, fcc Au and solid Br₂."], "caution": "Some of these results are doubtful; see the notes after them.", "structure": {"cell": {"a": 12.751, "b": 7.342, "c": 8.022, "beta": 120.32}, "sites": [["Rb", "4i", 0.2656, 0, 0.7676], ["Au", "2a", 0, 0, 0], ["Au", "2d", 0, 0.5, 0.5], ["Br", "4i", 0.279, 0, 0.3467], ["Br", "8j", 0.0308, 0.2382, 0.8082]], "relaxed_in": "r²SCAN+rVV10", "before_relaxation": {"source": "a measured one from the Crystallography Open Database", "space_group": "C2/m", "cell": {"a": 12.689, "b": 7.243, "c": 8.52, "beta": 119.95}, "sites": [["Rb", "4i", 0.2338, 0, 0.7456], ["Au", "2a", 0, 0, 0], ["Au", "2d", 0, 0.5, 0.5], ["Br", "4i", 0.2923, 0, 0.3709], ["Br", "8j", 0.0432, 0.2365, 0.8362]]}}, "values": {"formation_energy_eV_per_atom": -0.961, "energy_above_hull_meV_per_atom": 0, "cohesive_energy_eV_per_atom": 2.78, "band_gap_eV": 0.43, "gap_is_direct": false, "least_direct_gap_eV": 0.51, "density_g_per_cm3": 5.35, "volume_Å3_per_atom": 32.42, "magnetic_order": "none", "formation_energy_with_spin_orbit_eV_per_atom": -0.955, "band_gap_with_spin_orbit_eV": 0.39, "least_direct_gap_with_spin_orbit_eV": 0.47, "dimensions_of_bonding": 3, "is_polar": false, "nearest_neighbours_Å": {"Au–Br": 2.44, "Rb–Br": 3.47}, "neighbours": {"Rb": "9 Br (1 at 3.47, 4 at 3.62 and 4 at 3.76 Å)", "Au1": "6 Br (4 at 2.49 and 2 at 3.22 Å) [AuBr₄ square]", "Au2": "6 Br (2 at 2.44 and 4 at 3.00 Å, the nearest two 180° apart)", "Br1": "2 Au at 2.44 and 3.22 Å and 3 Rb (1 at 3.47 and 2 at 3.76 Å)", "Br2": "2 Au at 2.49 and 3.00 Å (165° apart) and 3 Rb (2 at 3.62 and 1 at 3.76 Å)"}, "lowest_mixture_of_other_formulas": [{"formula": "Rb3Au3Br8", "space_group": "C2/c", "share_of_atoms": 0.7, "formation_energy_eV_per_atom": -0.998, "structure_is_from": "the Materials Project"}, {"formula": "RbAuBr4", "space_group": "P2_1/c", "share_of_atoms": 0.3, "formation_energy_eV_per_atom": -0.855, "structure_is_from": "the Materials Project"}], "energy_above_that_mixture_meV_per_atom": -6}, "measured": ["Measured at an unlisted temperature: a = 12.689 Å, b = 7.243 Å, c = 8.520 Å and β = 119.95° (Strähle et al., Zeitschrift für anorganische und allgemeine Chemie, 1979; COD 1510367). The relaxed volume is 4.5% smaller. In the measured cell, the relaxed fractional coordinates put the farthest atom 0.35 Å from its measured place. One Au atom's 2 nearest Br in the measured crystal lie at a mean of 2.29 Å, and in the relaxed one the same atoms lie at a mean of 2.44 Å. Either the calculation or the measurement may be at fault, since published coordinates are often much less sure than the cell.", "Measured: volume 33.93 Å³/atom (diffraction)."], "notes_on_the_results": {"notes": ["DFT reaches this structure both by itself and after a learned potential has taken the relaxation's first steps. No distortion of lower symmetry was looked for, except any that an order of spins or orbitals brings, so the crystal may be unstable against one.", "With a gap as narrow as this crystal's, r²SCAN+rVV10 can put the wrong valley lowest, as it does in Ge.", "Through its 6 Br, each Au shares corners with 6 Au (Au–Br–Au 158 to 165°). That count leaves out Rb.", "Another structure of this formula, one built by analogy with a form of CsAuBr₃, in space group I4/mmm, lies 2 meV per atom above the crystal, which counts as a tie, and has nearly the same volume.", "The relaxed crystal is itself among the listed phases, one from the Materials Project, and the Materials Project or the COD lists a sample in its space group.", "No moments survive from a start with parallel spins.", "The band gap is indirect, from a point near k = (0.44, 0, −0.4) to a point near k = (0, 0.5, 0). The least direct gap lies at a point near k = (0, 0.47, 0). Here k is in the reciprocal axes of the conventional cell.", "In r²SCAN+rVV10, a gap as narrow as this crystal's is often half the real one, or less."]}, "run_times": {"relaxation_and_ground_state": ["r²SCAN+rVV10 single point, 3 runs (10 atoms): from 10 s (36 k-points) to 13 s (30 k-points, spin-polarised) on 4 vCPUs (AMD EPYC), summing to 36 s.", "r²SCAN+rVV10 single point, 3 runs (10 atoms): from 8 s to 9 s (both of those: 128 k-points) on 16 vCPUs (AMD EPYC), summing to 25 s.", "r²SCAN+rVV10 relaxation, 3 runs (10 atoms): from 7 s (3×3×3 k-mesh, 5 steps) to 16 s (60 k-points, 8 steps) on 16 vCPUs (AMD EPYC), summing to 31 s.", "r²SCAN+rVV10 single point with band energies, 2 runs (10 atoms, 72 k-points): 7 s (bands at 20 k-points) and 14 s (bands at 115 k-points) on 16 vCPUs (AMD EPYC).", "r²SCAN+rVV10 single point with band energies (10 atoms, 72 k-points, bands at 11 k-points): 13 s on 4 vCPUs (AMD EPYC).", "r²SCAN+rVV10+SOC single point with band energies (10 atoms, 36 k-points, bands at 10 k-points): 12 s on 16 vCPUs (AMD EPYC).", "Together these used 27 vCPU-minutes."]}}